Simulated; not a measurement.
{"material": "P4/mmm CoPt(001) on Pm-3m ScAl₃(100)", "family": "joints between two conductors", "design": {"substrate": "ScAl3", "film": "CoPt", "fit": 1}, "method": "Our DFT code. r²SCAN+rVV10 with PAW at 480 eV and a dipole correction, on two stoichiometric slabs that meet at one interface, in vacuum. Each slab is about 12 Å thick. The learned potential PET-MAD, with D3, thins the strained film, relaxes each slab's far face, and searches the placings of a few stored endings. It moves a magnetic metal, and some other magnets, only as a whole, and those thin as a usual metal does. For up to three pairs of endings, DFT then relaxes up to 6 Å on each side of the interface, with the rest of the film rigid, and the same atoms of each slab alone. The values are those of the pair with the highest work of separation less the cost of its two cuts, which is the potential's less what the bare slabs gain in DFT. The crystals were relaxed once beforehand in VASP's r²SCAN+rVV10, and PET-MAD ranked their faces.", "check_against_measurements": {"summary": "The works were compared with published values for 30 pairs. The 6 pairs of solid elements, whose values rest on estimated surface energies, were 0.27 J/m² off (root mean square), but the 24 of a metal on a carbide, nitride or boride, mostly measured as liquid drops and then raised by 28% (the median by which the solid metals' calculated surface energies exceed their liquids' measured surface tensions), were 1.3 J/m² too high on average, and their differences hardly beat predicting none (1.15 against 1.26 J/m²). The work functions of 41 faces, nearly all of elements, were 0.31 eV off, and 0.11 eV too low on average. Works between other compounds, and the distance, are unchecked. About a fifth of the library was added after this comparison: most of its magnets, ordered alloys and semimetals, every crystal of over 24 atoms, and those with Pr, Nd or a noble gas.", "properties": {"work of separation": {"bar": "missed, with an error in a change of 1.18 J/m², against a bar of 0.45 and 1.44 for predicting no change", "least_change_taken_as_resolved": "1.45 J/m²"}, "contact potential": {"bar": "missed, with an error in a change of 0.41 eV, against a bar of 0.30 and 0.82 for predicting no change", "least_change_taken_as_resolved": "0.45 eV"}}}, "no_result": "The electrons did not reach self-consistency.", "run_times": ["structure search with the learned potential PET-MAD and D3 (64 atoms): 139 s on 16 vCPUs (AMD EPYC).", "r²SCAN+rVV10 relaxation of a slab in our DFT code, 6 runs (24 to 64 atoms): 23 to 2,236 s each on 16 vCPUs (AMD EPYC, Intel Xeon).", "r²SCAN+rVV10 single point of a slab in our DFT code, 6 runs (24 to 64 atoms): 9 to 1,135 s each on 16 vCPUs (AMD EPYC, Intel Xeon).", "r²SCAN+rVV10 relaxation of a slab in our DFT code (40 atoms): 4,316 s on 16 vCPUs (Intel Xeon).", "r²SCAN+rVV10 relaxation of a slab in our DFT code (40 atoms): 747 s on 16 vCPUs (AMD EPYC).", "r²SCAN+rVV10 single point of a slab in our DFT code, with no result: 2,074 s on 16 vCPUs (Intel Xeon)."]}